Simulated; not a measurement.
{"formula": "Y4Ru2Rh", "space_group": "R-3m", "property": "relaxed structure and formation energy", "method": {"name": "r²SCAN", "program": "dft", "known_error": "On alloys and other crystals with few anions or none in our tests, it missed measured formation enthalpies by 0.05 eV per atom and volumes by 1.5% on average. Its competing phases and elements may have used any of our builds. Put on one zero, their energies agreed within 0.13 meV per atom in nine of ten, but about one magnetic run in fifty ended in another state."}, "notes": ["A learned potential took the relaxation's first steps, and DFT finished it. No distortion of lower symmetry was looked for, except any that an order of spins or orbitals brings, so the crystal may be unstable against one.", "The hull is built from a list of measured and predicted phases of these elements, in the same method. Most of those were relaxed by a learned potential and then loosely by DFT, which in a few left the potential's cell as it was.", "In our tests the cohesive energies of 22 transition metals missed by 0.4 eV per atom on average, and a compound carries its elements' errors in proportion.", "The states at the Fermi level are averaged over about 0.1 eV.", "A label such as Y1 counts that element's sites, in the structure's order.", "The formation energy is relative to hcp Y (ferromagnetic in r²SCAN, unlike the real metal; the moments lower that metal by about 40 meV per Y atom), hcp Ru and fcc Rh.", "Our list of phases has no other structure of this formula, so none was compared."], "structure": {"cell": {"a": 4.802, "c": 23.366}, "sites": [["Y", "6c", 0, 0, 0.1258], ["Y", "6c", 0, 0, 0.3768], ["Ru", "6c", 0, 0, 0.2518], ["Rh", "3a", 0, 0, 0]], "relaxed_in": "r²SCAN", "before_relaxation": {"source": "a calculated one from the Alexandria database", "space_group": "R-3m", "cell": {"a": 4.841, "c": 23.437}, "sites": [["Y", "6c", 0, 0, 0.126], ["Y", "6c", 0, 0, 0.3768], ["Ru", "6c", 0, 0, 0.2514], ["Rh", "3a", 0, 0, 0]]}}, "values": {"formation_energy_eV_per_atom": -0.418, "energy_above_hull_meV_per_atom": 73, "cohesive_energy_eV_per_atom": 5.35, "band_gap_eV": 0.0, "states_at_fermi_level_per_eV_per_atom": 0.62, "unenhanced_sommerfeld_coefficient_mJ_per_K2_per_mol_of_atoms": 1.46, "density_g_per_cm3": 7.05, "volume_Å3_per_atom": 22.22, "magnetic_order": "none", "dimensions_of_bonding": 3, "is_polar": false, "nearest_neighbours_Å": {"Y–Ru": 2.91, "Y–Rh": 2.94}, "neighbours": {"Y1": "1 Rh at 2.94 Å, 4 Ru (1 at 2.94 and 3 at 2.96 Å) and 6 Y at 3.37 Å", "Y2": "4 Ru (3 at 2.91 and 1 at 2.92 Å), 3 Rh at 2.95 Å and 6 Y (3 at 3.37 and 3 at 3.44 Å)", "Ru": "8 Y at 2.91 to 2.96 Å and 3 Rh at 3.36 Å", "Rh": "8 Y (2 at 2.94 and 6 at 2.95 Å) and 6 Ru at 3.36 Å"}, "lowest_mixture_of_other_formulas": [{"formula": "Y3Ru2", "space_group": "I4/mmm", "share_of_atoms": 0.429, "formation_energy_eV_per_atom": -0.331, "structure_is_by_analogy": true}, {"formula": "Y3RuRh2", "space_group": "Cmmm", "share_of_atoms": 0.429, "formation_energy_eV_per_atom": -0.706, "structure_is_from": "Alexandria"}, {"formula": "Y7Ru3", "space_group": "Pnma", "share_of_atoms": 0.143, "formation_energy_eV_per_atom": -0.326, "structure_is_by_analogy": true}], "energy_above_that_mixture_meV_per_atom": 73}, "notes_on_the_results": {"notes": ["No lower state came from starting with parallel or opposed spins."]}, "run_times": {"relaxation_and_ground_state": ["The learned potential PET-MAD, first guess at the structure, which DFT may not use (7 atoms): 9 s on 4 vCPUs (AMD EPYC).", "r²SCAN single point, 14 runs (7 atoms): from 6 s (242 k-points, light settings) to 15 s (242 k-points, spin-polarised, light settings) on 4 vCPUs (AMD EPYC), summing to 2.5 min.", "r²SCAN relaxation (7 atoms, 256 k-points, 5 steps): 14 s on 4 vCPUs (AMD EPYC).", "r²SCAN single point with band energies (7 atoms, 256 k-points, bands at 154 k-points): 17 s on 4 vCPUs (AMD EPYC).", "Together these used 13 vCPU-minutes."]}}